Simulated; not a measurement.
{"formula": "Fe3NiRh4", "space_group": "Pmmm", "property": "electric field gradients and quadrupole couplings", "method": {"name": "r²SCAN", "program": "our DFT code", "known_error": "In our tests on 74 crystals, none a known magnet or with a U, 83 quadrupole couplings lay typically 10% from the measured ones, but small ones can be far off, and in four salts with nearly degenerate d orbitals Fe's Mössbauer splittings were mostly 1.6 to 3 times too large."}, "notes": ["The gradients are for atoms at rest. Vzz is the tensor's principal value of largest size. A coupling is the size of eQVzz/h, for the isotope's tabulated quadrupole moment Q (Stone, IAEA, INDC(NDS)-0833, 2021). A site's number counts its element's sites in the structure's order.", "The gradient at Ni is less sure than the known error says. In our repeats of gradients over 0.3 × 10²¹ V/m² that passed our other checks, our DFT code's and VASP's sizes differed by over a quarter at 17 of 48 sites of Ni and 12 of 44 of Ir, against 4% of all others.", "The gradients are those of the magnetic state, whose order, uneven filling of the orbitals or slight distortion can give a site a gradient or an asymmetry that the structure's symmetry forbids. Where it makes a site's atoms differ, the largest is given. An NQR line leaves out the hyperfine field of that order, which would split it.", "The remaining notes are on the crystal's structure and ground state.", "r²SCAN puts the magnetic metals Cr, Fe and Co too low in energy beside many of their compounds, so one that has been made can seem unstable, most of all where that element is among its competing phases.", "r²SCAN can give a metal moments that are too large, or that the real one lacks, and can choose the wrong order."], "caution": "Some of these results are doubtful; see the notes after them.", "values": {"sites": {"Fe1": {"Vzz_1e21_V_per_m2": 1.73, "asymmetry": 0.71}, "Fe2": {"Vzz_1e21_V_per_m2": -1.3, "asymmetry": 0.03}, "Ni": {"Vzz_1e21_V_per_m2": -2.83, "asymmetry": 0.5, "Vzz_axis": "along b", "isotope": "61Ni", "quadrupole_coupling_size_MHz": 11.1, "highest_NQR_line_MHz": 5.76}, "Rh1": {"Vzz_1e21_V_per_m2": 1.9, "asymmetry": 0.31}, "Rh2": {"Vzz_1e21_V_per_m2": -1.01, "asymmetry": 0.67}, "Rh3": {"Vzz_1e21_V_per_m2": 1.28, "asymmetry": 0.16}}}, "structure": {"cell": {"a": 3.013, "b": 4.191, "c": 8.358}, "sites": [["Fe", "1a", 0, 0, 0], ["Fe", "2r", 0, 0.5, 0.2571], ["Ni", "1c", 0, 0, 0.5], ["Rh", "1f", 0.5, 0.5, 0], ["Rh", "1h", 0.5, 0.5, 0.5], ["Rh", "2s", 0.5, 0, 0.2478]], "relaxed_in": "r²SCAN", "starting_structure": "a calculated one from the Alexandria database"}, "ground_state": {"method": "r²SCAN", "program": "our DFT code", "energy_above_hull_meV_per_atom": 11, "magnetic_order": "ferromagnetic"}, "notes_on_the_results": {"notes": ["At Ni, a coarser mesh of k-points changes the gradient by 9%.", "By Löwdin's projections, Ni's d orbitals hold 8.69 electrons, and dxy + dx²−y² − (dxz + dyz)/2 − dz² is −0.08, with z along the axis of Vzz. These counts move charge from anions to cations, so they compare only between sites with like neighbours, and to about 0.03 electron. A positive imbalance makes Vzz more positive, but uneven p orbitals, which aren't counted, often outweigh it.", "At Fe1, Fe2, Rh1, Rh2 and Rh3, a coarser mesh of k-points may change the gradient by up to a quarter, or by 0.04 × 10²¹ V/m² where it is small.", "The remaining notes are on the crystal's structure and ground state.", "The ground state leaves out spin–orbit coupling, which is strong on Rh, and can change or remove the moments, and with them the order and any gap."]}, "run_times": {"this_property": ["Our DFT code, r²SCAN single point with electric field gradients, 2 runs (8 atoms, spin-polarised): 86 s (1,760 k-points) and 2.1 min (3,724 k-points) on 16 vCPUs.", "Our DFT code, r²SCAN single point (8 atoms, 800 k-points, spin-polarised): 48 s on 16 vCPUs (AMD EPYC).", "Together these used 69 vCPU-minutes."]}}